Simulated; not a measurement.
{"formula": "Sr3Zn3Al2", "space_group": "Cmcm", "property": "electric field gradients and quadrupole couplings", "method": {"name": "r²SCAN", "program": "dft", "known_error": "In our tests on 74 crystals, 83 quadrupole couplings of various elements lay typically 10% from the measured ones, and within 25% four times in five, though small ones can be far off."}, "notes": ["The gradients are for atoms at rest. Vzz is the tensor's principal value of largest size. A coupling is the size of eQVzz/h, for the isotope's tabulated quadrupole moment Q (Stone, IAEA, INDC(NDS)-0833, 2021). A site's number counts its element's sites in the structure's order."], "caution": "Some of these results are doubtful; see the notes after them.", "structure": {"cell": {"a": 4.716, "b": 11.301, "c": 15.605}, "sites": [["Sr", "4c", 0, 0.1002, 0.25], ["Sr", "8f", 0, 0.4029, 0.1031], ["Zn", "4c", 0, 0.7952, 0.25], ["Zn", "8f", 0, 0.1185, 0.0378], ["Al", "8f", 0, 0.3001, 0.5976]], "relaxed_in": "r²SCAN", "starting_structure": "a calculated one from the Alexandria database"}, "values": {"sites": {"Sr1": {"Vzz_1e21_V_per_m2": 4.01, "asymmetry": 0.12, "isotope": "87Sr", "quadrupole_coupling_size_MHz": 29.5, "highest_NQR_line_MHz": 4.92}, "Sr2": {"Vzz_1e21_V_per_m2": 3.11, "asymmetry": 0.28, "isotope": "87Sr", "quadrupole_coupling_size_MHz": 23.0, "highest_NQR_line_MHz": 3.8}, "Zn1": {"Vzz_1e21_V_per_m2": -5.56, "asymmetry": 0.39, "isotope": "67Zn", "quadrupole_coupling_size_MHz": 16.4, "highest_NQR_line_MHz": 4.78}, "Zn2": {"Vzz_1e21_V_per_m2": -3.08, "asymmetry": 0.51, "isotope": "67Zn", "quadrupole_coupling_size_MHz": 9.09, "highest_NQR_line_MHz": 2.61}, "Al": {"Vzz_1e21_V_per_m2": 0.92, "asymmetry": 0.7, "Vzz_axis": "at 71° to its shortest bond (to Zn)", "isotope": "27Al", "quadrupole_coupling_size_MHz": 3.28, "highest_NQR_line_MHz": 0.911}}}, "ground_state": {"method": "r²SCAN", "program": "dft", "energy_above_hull_meV_per_atom": 19, "magnetic_order": "none"}, "notes_on_the_results": {"notes": ["By Löwdin's projections, Al's p orbital along the axis of Vzz holds 0.93 electrons, and the two across it 0.97 each on average. These counts move charge from anions to cations, so they compare only between sites with like neighbours, and to about 0.03 electron. In our tests an imbalance of under 0.2 electron followed the gradient poorly.", "At Sr1, Sr2, Zn1 and Zn2, a coarser mesh of k-points may change the gradient by up to a quarter, or by 0.04 × 10²¹ V/m² where it is small."]}, "run_times": {"this_property": ["r²SCAN single point with electric field gradients, 2 runs (16 atoms): 10 s (288 k-points) and 17 s (480 k-points) on 16 vCPUs (AMD EPYC).", "r²SCAN single point (16 atoms, 288 k-points): 21 s on 16 vCPUs (AMD EPYC).", "Together these used 13 vCPU-minutes."]}}